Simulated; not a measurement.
{"formula": "Ba2GeSb4S10", "space_group": "P4_2/mbc", "property": "point defect", "of": {"defect": "Fe on Sb's site", "site": ["Sb", "8h", 0.039, 0.845, 0]}, "method": {"name": "r²SCAN+rVV10 supercell at one k-point, searched from several starting structures in PBEsol, corrected for its size, and set against HSE06's band edges", "program": "VASP 6.6.1, with our DFT code for the band edges and the permittivity, and pydefect 0.10.1 for the correction", "known_error": "Twenty-nine levels of Ti to Cu, nearly all in tetrahedral semiconductors, were 0.2 eV from measured ones on average, but both in gaps of over 3.5 eV were 0.8 too high; formation energies were 0.5 eV off for Schottky and Frenkel pairs, nearly all in halides, and a like calculation of neutral oxygen vacancies was 0.8 eV off."}, "notes": ["Charges from +3 to −3 were calculated, in a supercell of 68 atoms whose images lie 11.4 Å apart. There, at one mean-value k-point, away from Γ, VASP relaxed 38 defect structures with PBEsol, and then, with r²SCAN+rVV10, the best at each charge that the defect held. A relaxation stops, often at its first step in the second functional, once it is predicted to gain under 4 meV more in the first or 8 meV in the second, and that gain is counted. One that runs out of steps may have up to 50 meV left. The size correction (after Kumagai and Oba) uses a static permittivity of 18 to 26 by axis. Of two sites it is on the one that is lowest at a charge of −1, by 0.31 eV in PBEsol. Its other charges were started only there, and on another site its levels may differ.", "Where Fe has a partly filled d or f shell, its levels are less sure, since r²SCAN misplaces such a shell.", "The remaining notes are on the crystal's structure and ground state.", "The gap in r²SCAN+rVV10 is typically 20 to 30% too narrow, by our tests."], "values": {"host_band_gap_eV": 1.85, "stable_charges": [1, 0, -1, -3], "transition_levels": [{"charges": "+1/0", "above_valence_band_eV": 0.02, "below_conduction_band_eV": 1.84}, {"charges": "0/-1", "above_valence_band_eV": 1.03, "below_conduction_band_eV": 0.82}, {"charges": "-1/-3", "above_valence_band_eV": 1.5, "below_conduction_band_eV": 0.36}], "formation_energy_with_fermi_level_at_valence_band_top_eV": {"+1": 1.14, "0": 1.16, "-1": 2.19, "-2": 3.88, "-3": 5.18}, "formation_energy_with_fermi_level_in_mid_gap_eV": 1.16, "growth_for_these_energies": {"favours_the_defect": "most", "chemical_potentials_from_elements_at_0_K_eV": {"Fe": -0.58, "Sb": 0.0}, "in_equilibrium_with": ["elemental Sb", "solid FeS₂ from the Materials Project", "solid Ba₂GeS₄ (structure by analogy)"]}, "unpaired_electrons": {"+1": 4, "0": 5, "-1": 4, "-3": 4}, "capture_of_a_carrier": {"charge_before": -1, "captures": "hole", "zero_phonon_line_eV": 1.03, "relaxation_energy_eV": 0.39, "mean_phonon_energy_meV": 29, "huang_rhys_factor": 13.5, "classical_barrier_to_nonradiative_capture_eV": 0.27, "emission_peak_if_radiative_eV": 0.64, "emission_width_at_300_K_eV": 0.35}}, "structure": {"cell": {"a": 11.393, "c": 13.569}, "sites": [["Ba", "8g", 0.2334, 0.7334, 0.25], ["Ge", "4b", 0, 0, 0.25], ["Sb", "8h", 0.039, 0.845, 0], ["Sb", "8h", 0.1309, 0.4126, 0], ["S", "8h", 0.2306, 0.7437, 0], ["S", "16i", 0.0192, 0.1531, 0.3492], ["S", "16i", 0.021, 0.3185, 0.1335]], "relaxed_in": "r²SCAN+rVV10", "starting_structure": "a measured one from the Crystallography Open Database"}, "ground_state": {"method": "r²SCAN+rVV10", "program": "our DFT code", "energy_above_hull_meV_per_atom": 0, "magnetic_order": "none"}, "notes_on_the_results": {"notes": ["Aligned by the mean electrostatic potential, HSE06's valence-band top lies 0.27 eV below r²SCAN+rVV10's, and its conduction-band bottom 0.18 eV above r²SCAN+rVV10's, whose gap is 1.41 eV with the supercell's settings. These values leave out spin–orbit coupling, which hardly changes the ground state's gap. Unless it is said below, a deep level stays put while those edges move, so its depth changes by that edge's shift.", "The level (−1/−3) takes more than one electron at once (negative U), and there the charge −2 lies 0.19 eV higher.", "At a charge of −1, with four unpaired electrons and 93% of the atoms' spin on one Fe, it has 5 S at 2.34 to 2.59 Å, where Sb had 5 S at 2.47 to 2.88 Å, and lies 0.4 Å off the site. At a charge of 0, with five unpaired electrons and 84% of the atoms' spin on one Fe, it has 5 S at 2.23 to 2.58 Å, where Sb had 5 S at 2.47 to 2.88 Å, and lies 0.5 Å off the site. At a charge of +1, with four unpaired electrons and 88% of the atoms' spin on one Fe, it has 5 S at 2.25 to 2.43 Å, where Sb had 5 S at 2.47 to 2.88 Å, and lies 0.5 Å off the site. At a charge of −3, with four unpaired electrons and 93% of the atoms' spin on one Fe, it has 5 S at 2.31 to 2.58 Å, where Sb had 5 S at 2.47 to 2.88 Å, and lies 0.4 Å off the site.", "At a charge of −1 the defect can capture a hole from the valence-band top, which frees 1.03 eV. The atoms then move, by 3.0 amu^½ Å in mass-weighted distance, and give 0.39 eV to phonons, so the emission peaks at 0.64 eV. Of that relaxation, 0.16 eV is the correction for the cell's size, mostly for the ions' polarisation beyond it. The motion and its forces are only those within the cell. By the forces that set off that motion, the phonons' mean energy is 29 meV, and so the Huang–Rhys factor is 13. That makes the band 0.25 eV wide at half its height in the cold, and 0.35 eV at 300 K. The two states' parabolas cross 0.27 eV up, which is the classical barrier to capture without light. Any error in HSE06's gap passes into these energies. Stiff modes rule the phonons' mean energy, so the Huang–Rhys factor is a lower bound. This isn't the light of a transition within Fe's own d or f shells, which wasn't calculated. In our tests in GaN, this method's emission peaks were 0.15 to 0.9 eV too low.", "With the Fermi level less than 0.13 eV below the conduction-band bottom its energy is below zero, so it would form until it had pushed the Fermi level back.", "The level (+1/0) lies inside r²SCAN's own valence band, and would leave the gap if it moved with that edge to HSE06's. The level (+1/0) lies so near the valence-band top that the charge +1 may not be stable. By this method, the last electron at a charge of −3 is bound hardly more deeply, if at all, than one that traps itself in the perfect crystal, which gains perhaps 0.22 eV with its self-interaction avoided. So it may belong or pass to the host, and that charge may not be stable. Only the nearest neighbours are listed, so longer bonds may be left out."]}, "run_times": {"this_property": ["Our DFT code, r²SCAN single point, 2 runs (68 atoms): 13 s (8 k-points) and 27 s (36 k-points) on 16 vCPUs (AMD EPYC).", "Our DFT code, r²SCAN single point with band energies, 3 runs (68 atoms): from 19 s (8 k-points, bands at 3 k-points) to 44 s (8 k-points, bands at 21 k-points) on 16 vCPUs (AMD EPYC), summing to 94 s.", "Our DFT code, HSE06 single point (68 atoms, 2 k-points): 6.5 min on 32 vCPUs (AMD EPYC).", "Our DFT code, r²SCAN DFPT Γ-point phonons, permittivity and Born charges with their ground state (68 atoms, 3×3×3 k-mesh, further k-points of its own for the field's response): 12 min on 16 vCPUs (AMD EPYC).", "pydefect, finite-size charge corrections, 41 runs: 2 to 4 s each on 4 vCPUs, summing to 1.7 min.", "Its runs, timed or not, include those on the perfect crystal, and any on an element, but not those behind its hull of competing phases."]}}